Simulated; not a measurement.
{"formula": "ZnSb", "space_group": "P2_1/c", "property": "relaxed structure and formation energy", "method": {"name": "r²SCAN+rVV10", "program": "dft"}, "notes": ["A learned potential took the relaxation's first steps, and DFT finished it. No distortion of lower symmetry was looked for, except any that an order of spins or orbitals brings, so the crystal may be unstable against one.", "The values with spin–orbit coupling rest on a further run, with no atom moved. All the others leave it out.", "The hull is built from a list of measured and predicted phases of these elements, in the same method. Most of those were relaxed by a learned potential and then loosely by DFT, which in a few left the potential's cell as it was.", "The formation energy is relative to hcp Zn and rhombohedral Sb."], "caution": "Some of these results are doubtful; see the notes after them.", "structure": {"cell": {"a": 4.534, "b": 6.418, "c": 8.224, "beta": 122.83}, "sites": [["Zn", "4e", 0.2023, 0.0937, 0.1668], ["Sb", "4e", 0.1195, 0.6529, 0.1496]], "relaxed_in": "r²SCAN+rVV10", "before_relaxation": {"source": "a calculated one from the Open Quantum Materials Database", "space_group": "P2_1/c", "cell": {"a": 4.606, "b": 6.49, "c": 8.367, "beta": 122.8}, "sites": [["Zn", "4e", 0.2028, 0.0963, 0.1671], ["Sb", "4e", 0.1192, 0.6526, 0.1496]]}}, "values": {"formation_energy_eV_per_atom": -0.049, "energy_above_hull_meV_per_atom": 6, "cohesive_energy_eV_per_atom": 2.29, "band_gap_eV": 0.22, "gap_is_direct": false, "least_direct_gap_eV": 0.24, "density_g_per_cm3": 6.18, "volume_Å3_per_atom": 25.14, "magnetic_order": "none", "formation_energy_with_spin_orbit_eV_per_atom": -0.048, "band_gap_with_spin_orbit_eV": 0.18, "least_direct_gap_with_spin_orbit_eV": 0.2, "dimensions_of_bonding": 3, "is_polar": false, "nearest_neighbours_Å": {"Zn–Sb": 2.62}, "neighbours": {"Zn": "4 Sb at 2.62 to 2.85 Å and 1 Zn at 2.62 Å", "Sb": "4 Zn at 2.62 to 2.85 Å and 1 Sb at 2.86 Å"}, "lowest_mixture_of_other_formulas": [{"formula": "ZnSb2", "space_group": "P2_1/c", "share_of_atoms": 0.75, "formation_energy_eV_per_atom": -0.056, "structure_is_by_analogy": true}, {"formula": "Zn", "share_of_atoms": 0.25}], "energy_above_that_mixture_meV_per_atom": -7}, "measured": ["Measured on ZnSb (Pbca): band gap 0.5 eV (298 K).", "Measured on ZnSb (Pbca): band gap 0.5 eV.", "Measured on ZnSb (orthorhombic, Pbca): band gap 0.5 eV (indirect).", "Measured on ZnSb (Pbca): density 6.383 g/cm³.", "Measured on ZnSb (Pbca): density 6.33 g/cm³ (300 K).", "Measured on ZnSb (Pbca): formation enthalpy -4.552 kcal/mol (298 K).", "Measured on ZnSb (Pbca): formation enthalpy -15 kJ/mol (298 K, thermochemical tables).", "Measured on ZnSb (rhombic, Pbca): formation enthalpy -19 kJ/mol, or -0.0985 eV/atom (298 K).", "Measured on ZnSb (Pbca): volume 24.41 Å³/atom (diffraction)."], "notes_on_the_results": {"notes": ["With a gap as narrow as this crystal's, r²SCAN+rVV10 can put the wrong valley lowest, as it does in Ge.", "The crystal lies 6 meV per atom above another structure of this formula, a measured one (COD 9008882) in space group Pbca. That structure has a formation energy of −0.055 eV per atom and 24.1 Å³ per atom, and is listed with 16 atoms in its primitive cell. On its own mesh of k-points, that structure's gap is 0.6 eV in r²SCAN+rVV10 (a full calculation, which looks between those k-points, may find it up to 1 eV narrower, or closed).", "No moments survive from a start with parallel spins.", "The band gap is indirect, from a point near k = (0.01, 0.32, 0.04) to a point near k = (0.04, 0, −0.49). The least direct gap lies at a point near k = (0.01, 0.34, 0.02). Here k is in the reciprocal axes of the conventional cell.", "Spin–orbit coupling changes the gap by at most a third, and on average narrows the direct gaps by under a third of the least one, so the bands are taken not to be inverted by it.", "In r²SCAN+rVV10, a gap as narrow as this crystal's is often half the real one, or less."], "on_the_method": {"known_error": "On compounds with a large volume per atom in our tests, it missed measured formation enthalpies by 0.06 eV per atom and volumes by 1.7% on average. Its competing phases and elements may have used any of our builds. Put on one zero, their energies agreed within 0.13 meV per atom in nine of ten, but about one magnetic run in fifty ended in another state."}}, "run_times": {"relaxation_and_ground_state": ["The learned potential PET-MAD, first guess at the structure, which DFT may not use (8 atoms): 13 s on 4 vCPUs (AMD EPYC).", "r²SCAN+rVV10 single point, 6 runs (8 atoms): from 8 s (60 k-points, light settings) to 17 s (192 k-points) on 4 vCPUs (AMD EPYC), summing to 68 s.", "r²SCAN+rVV10 relaxation (8 atoms, 180 k-points, 7 steps): 13 s on 16 vCPUs (AMD EPYC).", "r²SCAN+rVV10 single point with band energies, 3 runs (8 atoms, 112 k-points): from 7 s (bands at 62 k-points) to 9 s (bands at 101 k-points) on 16 vCPUs (AMD EPYC), summing to 24 s.", "r²SCAN+rVV10 single point with band energies, 3 runs (8 atoms, 112 k-points): from 9 s (bands at 1 k-point) to 15 s (bands at 42 k-points) on 4 vCPUs (AMD EPYC), summing to 38 s.", "r²SCAN+rVV10+SOC single point with band energies, 2 runs (8 atoms, 60 k-points): 6 s (bands at 15 k-points) and 11 s (with a search for the band edges over many further k-points) on 16 vCPUs (AMD EPYC).", "Together these used 22 vCPU-minutes."]}}